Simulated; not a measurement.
{"formula": "HgGeBr2", "space_group": "R3m", "property": "effective masses", "method": {"name": "r²SCAN+rVV10 without spin–orbit coupling or phonons, as the bare bands' conductivity masses, averaged over each edge's carriers at 300 K", "program": "The DFT code and BoltzTraP2 26.3.1", "known_error": "In our tests against HSE06 with spin–orbit coupling, r²SCAN's mean masses were 8% off for the electrons of 12 semiconductors and 13% off for the holes of nine, which were mostly too light."}, "notes": ["A carrier's mass is the harmonic mean over directions.", "The distance to the next band is the least at one k-point, among the states within 0.1 eV of the edge.", "Coordinates of k are in the reciprocal axes of the conventional cell.", "The remaining notes are on the crystal's structure and ground state.", "The gap of a halide in r²SCAN+rVV10 is typically 25 to 35% too narrow, by our tests."], "caution": "The crystal's structure or ground state is in some doubt; see the notes after the results.", "structure": {"cell": {"a": 3.91, "c": 27.828}, "sites": [["Hg", "3a", 0, 0, 0], ["Ge", "3a", 0, 0, 0.1669], ["Br", "3a", 0, 0, 0.5598], ["Br", "3a", 0, 0, 0.774]], "relaxed_in": "r²SCAN+rVV10", "starting_structure": "a calculated one from the Alexandria database"}, "values": {"electron_mass_mₑ": 0.35, "electron_masses_by_direction_mₑ": {"in the ab plane": 0.28, "along c": 0.66}, "electron_density_of_states_mass_mₑ": 0.36, "effective_density_of_conduction_states_at_300_K_per_cm3": 5.4e+18, "conduction_bottom_at": "Γ", "distance_to_the_next_conduction_band_eV": 1.08, "hole_mass_mₑ": 0.8, "hole_masses_by_direction_mₑ": {"in the ab plane": 0.68, "along c": 1.2}, "hole_density_of_states_mass_mₑ": 3.1, "effective_density_of_valence_states_at_300_K_per_cm3": 1.4e+20, "valence_top_at": "near k = (0.37, 0.25, 0.5)", "distance_to_the_next_valence_band_eV": 1.15}, "ground_state": {"method": "r²SCAN+rVV10", "program": "dft", "energy_above_hull_meV_per_atom": 122, "magnetic_order": "none"}, "notes_on_the_results": {"notes": ["The remaining notes are on the crystal's structure and ground state.", "The crystal's strongest bonds, judged by their lengths, formed layers before its relaxation, and now form a three-dimensional network."]}, "run_times": {"this_property": ["r²SCAN+rVV10 single point with band energies, 7 runs (4 atoms, 100 k-points): from 5 s (bands at 1 k-point) to 26 s (bands at 320 k-points) on 4 vCPUs (Intel Xeon), summing to 1.9 min.", "BoltzTraP2, band interpolation and Boltzmann transport (4 atoms, 2 bands, 561 irreducible k-points): 34 s on 4 vCPUs (Intel Xeon).", "Together these used 9.8 vCPU-minutes."]}}